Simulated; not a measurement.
{"material": "amorphous Al₀.₇Si₀.₃O₁.₆₅ on monolayer WS₂", "family": "amorphous insulators on monolayer channels", "design": {"channel": "WS2", "host": "Al", "guest": "Si", "share": 0.3, "nitrogen": 0}, "what": "one cell of amorphous Al₀.₇Si₀.₃O₁.₆₅", "formula": "Al32O76Si14", "method": "Quenched from the melt with the learned potential PET-MAD, which also gave the vibrations, and relaxed with its cell in r²SCAN (our DFT code). The gap with vibrations is from one snapshot, so its difference from the gap at rest is noisy. A gap is at Γ. It passes over one filled level for every 20 anions, and up to as many empty ones that are spread over fewer than ten atoms. Our DFT code is version 0.2.0, and VASP is version 6.6.1, in our patched build r10. PET-MAD gives forces in two ways, as the gradient of its energy and by a quicker direct prediction, which needn't agree with it. This cell was quenched with the gradient, and the glasses in the method's own check against measurements with the direct forces. The optical permittivity is from r²SCAN in VASP.", "check_against_measurements": {"summary": "This method failed its check, against 20 barriers for holes by photoemission on MoS₂ and WS₂ of one or more layers. A change of insulator was 1.31 eV off (root mean square), where 0.5 was allowed and predicting no change gives 1.28. The values were 1.0 eV off, and the worst, one each of TiO₂ and ZnO, 2.5 eV. Three changes of channel on silica were 0.95 eV off, against 0.57. Six conduction edges by internal photoemission were from 0.4 eV too low to 1.4 eV too high. These figures are from before hydrogen was tethered to the anions in the melt. The channel's gap, which the barrier for electrons subtracts, is unchecked, as are the density, the permittivity and the bonds.", "properties": {}}, "caveats": ["By our own rule, a cell is partly crystallised if its cations' strongest Bragg peak is over half a perfect crystal's. Glassy ones have 0.15 to 0.4 of it, and some lie between.", "The hybrid's gaps of these glasses can miss those of real films by about 2 eV either way. Silica's is 9.9 eV against a measured 8.9 (Afanas'ev and Stesmans, 2000)."], "quench_ps": 13.8, "partly_crystallised": false, "density_g_cm3": 2.53, "optical_permittivity_zz": 2.377, "gap_ev": {"r2scan": 4.867, "hse06": 5.927, "dielectric_dependent_pbe0": 8.395, "dielectric_dependent_pbe0_with_vibrations": 8.045}, "cations": {"Al": {"anions_around": 4.5, "median_bond_angstrom": 1.804}, "Si": {"anions_around": 4.0, "median_bond_angstrom": 1.622}}, "largest_force_left_ev_angstrom": 0.014, "structure_from_learned_potential": {"lattice_angstrom": [[11.848, 0.0, 0.0], [0.0, 11.848, 0.0], [0.0, 0.0, 11.848]], "sites_fractional": [["Al", 0.7048, 0.5455, 0.5377], ["O", 0.095, 0.0857, 0.3579], ["O", 0.4869, 0.5093, 0.8442], ["O", 0.1717, 0.7428, 0.2712], ["Si", 0.5373, 0.0784, 0.7838], ["Al", 0.5485, 0.7599, 0.5587], ["O", 0.0706, 0.8852, 0.7217], ["Si", 0.7611, 0.9543, 0.3884], ["Al", 0.161, 0.0581, 0.8598], ["Al", 0.6544, 0.7091, 0.3762], ["Si", 0.5436, 0.7222, 0.1444], ["O", 0.0677, 0.8766, 0.4406], ["O", 0.0387, 0.3117, 0.8103], ["O", 0.6061, 0.2227, 0.4749], ["O", 0.6464, 0.5044, 0.6688], ["Al", 0.7331, 0.2451, 0.8114], ["Al", 0.9484, 0.646, 0.8935], ["O", 0.2771, 0.3832, 0.7884], ["Al", 0.8903, 0.5733, 0.3217], ["Si", 0.334, 0.4126, 0.6618], ["O", 0.9176, 0.5167, 0.8395], ["Si", 0.3589, 0.0526, 0.1654], ["O", 0.2959, 0.1402, 0.2423], ["O", 0.9735, 0.6514, 0.4431], ["O", 0.1991, 0.7507, 0.0621], ["O", 0.8371, 0.2252, 0.495], ["O", 0.6128, 0.7325, 0.8699], ["O", 0.9504, 0.4365, 0.3667], ["O", 0.141, 0.133, 0.7355], ["O", 0.2831, 0.9393, 0.1365], ["O", 0.4989, 0.9528, 0.8057], ["O", 0.746, 0.4024, 0.4698], ["O", 0.6592, 0.0925, 0.0901], ["Al", 0.8612, 0.7329, 0.5], ["O", 0.7628, 0.9344, 0.9436], ["O", 0.47, 0.0414, 0.4612], ["O", 0.1571, 0.3098, 0.3458], ["O", 0.7718, 0.6124, 0.4054], ["O", 0.7022, 0.9876, 0.2662], ["Al", 0.2528, 0.7011, 0.9162], ["Si", 0.565, 0.4359, 0.7479], ["O", 0.8653, 0.8464, 0.6158], ["O", 0.9824, 0.6349, 0.0402], ["Si", 0.1029, 0.7556, 0.7385], ["Al", 0.1799, 0.2643, 0.7916], ["Al", 0.0373, 0.5689, 0.5468], ["O", 0.1141, 0.5295, 0.2121], ["Al", 0.9571, 0.9532, 0.6624], ["Al", 0.3558, 0.4462, 0.9089], ["Si", 0.869, 0.6387, 0.1238], ["O", 0.6345, 0.6949, 0.2384], ["O", 0.0783, 0.179, 0.1435], ["O", 0.7654, 0.8193, 0.4123], ["O", 0.9426, 0.4645, 0.6056], ["Al", 0.2937, 0.8052, 0.2128], ["O", 0.9853, 0.044, 0.5455], ["O", 0.8728, 0.0947, 0.1081], ["Al", 0.906, 0.3693, 0.4932], ["Al", 0.446, 0.9281, 0.3731], ["O", 0.8387, 0.7427, 0.8381], ["O", 0.4245, 0.7517, 0.2022], ["O", 0.7418, 0.2298, 0.2979], ["O", 0.4646, 0.3803, 0.6703], ["Al", 0.5094, 0.8103, 0.7852], ["Al", 0.7487, 0.0744, 0.9669], ["O", 0.051, 0.9565, 0.0994], ["Al", 0.1889, 0.8014, 0.4083], ["Al", 0.1708, 0.8978, 0.0429], ["O", 0.2654, 0.3233, 0.5876], ["O", 0.5283, 0.618, 0.0602], ["O", 0.5885, 0.6346, 0.493], ["O", 0.6583, 0.115, 0.8417], ["Si", 0.3088, 0.6836, 0.63], ["O", 0.9441, 0.6962, 0.2297], ["Si", 0.3751, 0.1976, 0.9492], ["O", 0.3189, 0.5467, 0.6379], ["Al", 0.7325, 0.7932, 0.9467], ["Al", 0.6005, 0.9684, 0.151], ["O", 0.2823, 0.562, 0.9444], ["Si", 0.7236, 0.2701, 0.4268], ["O", 0.1353, 0.4804, 0.4731], ["O", 0.0274, 0.2771, 0.5483], ["O", 0.7936, 0.6505, 0.6069], ["Al", 0.0965, 0.4474, 0.3248], ["O", 0.8883, 0.9964, 0.362], ["Al", 0.7612, 0.1212, 0.202], ["Al", 0.9309, 0.1739, 0.6032], ["O", 0.0507, 0.6653, 0.6547], ["Al", 0.1543, 0.331, 0.4959], ["O", 0.0298, 0.1001, 0.9377], ["Al", 0.9365, 0.4108, 0.7477], ["O", 0.4016, 0.7418, 0.8815], ["O", 0.472, 0.9954, 0.2293], ["O", 0.4037, 0.1065, 0.048], ["O", 0.3092, 0.8774, 0.3549], ["Al", 0.505, 0.6405, 0.9221], ["O", 0.7787, 0.7061, 0.053], ["O", 0.9132, 0.0834, 0.7286], ["Al", 0.7723, 0.7591, 0.7046], ["O", 0.5429, 0.8267, 0.4245], ["O", 0.3925, 0.3266, 0.9832], ["O", 0.4439, 0.1637, 0.8359], ["O", 0.6947, 0.0218, 0.4871], ["Si", 0.0156, 0.999, 0.4181], ["O", 0.4311, 0.7475, 0.6491], ["O", 0.2407, 0.7323, 0.7407], ["O", 0.0856, 0.7121, 0.8679], ["Al", 0.157, 0.1803, 0.2672], ["O", 0.589, 0.8411, 0.0817], ["O", 0.5617, 0.1057, 0.6524], ["Al", 0.9523, 0.184, 0.8374], ["O", 0.8494, 0.2844, 0.7195], ["O", 0.6309, 0.8087, 0.6724], ["O", 0.2096, 0.9328, 0.909], ["Si", 0.0075, 0.0837, 0.0792], ["O", 0.8269, 0.1989, 0.9189], ["Si", 0.5786, 0.0946, 0.5183], ["Al", 0.0882, 0.6653, 0.1658], ["O", 0.2412, 0.1842, 0.9118], ["O", 0.6313, 0.3441, 0.8195], ["O", 0.8313, 0.5279, 0.1894], ["O", 0.2452, 0.7204, 0.5181]]}, "structure_after_r2scan": {"lattice_angstrom": [[11.822, 0.022, 0.227], [0.022, 11.609, -0.243], [0.227, -0.243, 11.833]], "sites_fractional": [["Al", 0.7006, 0.5507, 0.5441], ["O", 0.1049, 0.0808, 0.3522], ["O", 0.4781, 0.4968, 0.8447], ["O", 0.1764, 0.7395, 0.2723], ["Si", 0.5418, 0.0725, 0.7877], ["Al", 0.5434, 0.7684, 0.5584], ["O", 0.0704, 0.9085, 0.7344], ["Si", 0.7693, 0.9537, 0.3759], ["Al", 0.1415, 0.0352, 0.8436], ["Al", 0.6537, 0.7034, 0.3745], ["Si", 0.5438, 0.6976, 0.1461], ["O", 0.0777, 0.8768, 0.4473], ["O", 0.0351, 0.3282, 0.8275], ["O", 0.6112, 0.2289, 0.5026], ["O", 0.6345, 0.5174, 0.6747], ["Al", 0.7406, 0.2407, 0.8045], ["Al", 0.927, 0.665, 0.9091], ["O", 0.2738, 0.3747, 0.7814], ["Al", 0.8935, 0.5687, 0.321], ["Si", 0.3344, 0.4074, 0.6561], ["O", 0.8977, 0.5369, 0.8405], ["Si", 0.371, 0.0483, 0.1568], ["O", 0.3092, 0.1403, 0.2392], ["O", 0.974, 0.6524, 0.442], ["O", 0.1991, 0.7503, 0.0626], ["O", 0.8424, 0.2276, 0.4985], ["O", 0.6115, 0.7264, 0.8693], ["O", 0.9535, 0.4333, 0.3677], ["O", 0.1042, 0.14, 0.743], ["O", 0.2853, 0.9376, 0.134], ["O", 0.5, 0.9508, 0.8274], ["O", 0.7508, 0.4086, 0.4859], ["O", 0.6537, 0.1161, 0.0995], ["Al", 0.8561, 0.7337, 0.496], ["O", 0.7285, 0.9424, 0.9942], ["O", 0.4774, 0.0507, 0.4485], ["O", 0.1631, 0.3091, 0.3418], ["O", 0.7728, 0.6112, 0.406], ["O", 0.7147, 0.9868, 0.2545], ["Al", 0.253, 0.7049, 0.9148], ["Si", 0.5607, 0.4295, 0.742], ["O", 0.864, 0.8515, 0.6115], ["O", 0.0002, 0.618, 0.0404], ["Si", 0.0945, 0.7697, 0.7494], ["Al", 0.17, 0.2644, 0.8021], ["Al", 0.0382, 0.5796, 0.5486], ["O", 0.1203, 0.5239, 0.2113], ["Al", 0.9541, 0.9593, 0.6587], ["Al", 0.3432, 0.4415, 0.9065], ["Si", 0.884, 0.6256, 0.1213], ["O", 0.626, 0.6632, 0.2412], ["O", 0.0877, 0.1766, 0.1402], ["O", 0.7656, 0.8175, 0.4029], ["O", 0.9499, 0.4736, 0.6129], ["Al", 0.2951, 0.8039, 0.208], ["O", 0.99, 0.0493, 0.5454], ["O", 0.8712, 0.1091, 0.1105], ["Al", 0.9123, 0.374, 0.4995], ["Al", 0.4545, 0.9312, 0.3608], ["O", 0.8267, 0.7744, 0.8399], ["O", 0.4219, 0.7384, 0.1932], ["O", 0.7366, 0.2383, 0.3113], ["O", 0.4649, 0.3736, 0.6609], ["Al", 0.5089, 0.8071, 0.7896], ["Al", 0.7449, 0.0913, 0.9754], ["O", 0.044, 0.9547, 0.1003], ["Al", 0.1992, 0.7996, 0.41], ["Al", 0.17, 0.8996, 0.0451], ["O", 0.2734, 0.3208, 0.5716], ["O", 0.5317, 0.5962, 0.0519], ["O", 0.5866, 0.6371, 0.4954], ["O", 0.6643, 0.1094, 0.8418], ["Si", 0.3061, 0.6852, 0.6356], ["O", 0.9466, 0.693, 0.2291], ["Si", 0.3657, 0.1898, 0.9414], ["O", 0.3178, 0.5462, 0.6433], ["Al", 0.7188, 0.7908, 0.9601], ["Al", 0.6268, 0.9606, 0.1259], ["O", 0.2661, 0.5609, 0.9359], ["Si", 0.726, 0.2742, 0.4432], ["O", 0.1379, 0.4858, 0.4726], ["O", 0.0323, 0.2814, 0.5481], ["O", 0.7916, 0.6551, 0.6085], ["Al", 0.1015, 0.4468, 0.3251], ["O", 0.9, 0.9893, 0.3594], ["Al", 0.7547, 0.1349, 0.2055], ["Al", 0.9329, 0.1812, 0.6073], ["O", 0.0486, 0.6874, 0.6522], ["Al", 0.1589, 0.3333, 0.4912], ["O", 0.0212, 0.0923, 0.9375], ["Al", 0.9373, 0.4238, 0.7561], ["O", 0.4019, 0.7357, 0.8841], ["O", 0.4842, 0.9856, 0.2105], ["O", 0.4022, 0.0995, 0.0347], ["O", 0.317, 0.878, 0.3508], ["Al", 0.5045, 0.6316, 0.919], ["O", 0.8095, 0.6934, 0.0303], ["O", 0.8948, 0.0857, 0.7282], ["Al", 0.7674, 0.7699, 0.7059], ["O", 0.5429, 0.8272, 0.4212], ["O", 0.3657, 0.3223, 0.9838], ["O", 0.4494, 0.169, 0.8308], ["O", 0.7004, 0.0258, 0.4763], ["Si", 0.024, 0.9976, 0.4171], ["O", 0.4264, 0.7532, 0.6546], ["O", 0.232, 0.7347, 0.7506], ["O", 0.061, 0.7333, 0.8747], ["Al", 0.1668, 0.1764, 0.2619], ["O", 0.606, 0.8112, 0.0871], ["O", 0.5624, 0.0774, 0.6524], ["Al", 0.9586, 0.1855, 0.8361], ["O", 0.8589, 0.2914, 0.718], ["O", 0.6257, 0.815, 0.6735], ["O", 0.2081, 0.9244, 0.9077], ["Si", 0.0056, 0.0855, 0.08], ["O", 0.8271, 0.2074, 0.9181], ["Si", 0.5821, 0.0932, 0.5188], ["Al", 0.0961, 0.6595, 0.1628], ["O", 0.2377, 0.1649, 0.8937], ["O", 0.6326, 0.3347, 0.8001], ["O", 0.8359, 0.5195, 0.1878], ["O", 0.2509, 0.7228, 0.5225]]}, "run_times": ["r²SCAN and HSE06 on the channel in our DFT code, 2 runs (3 to 12 atoms): 22 to 28 s each on 16 vCPUs (AMD EPYC, Intel Xeon).", "melt and quench of the film with PET-MAD, 16 runs (147 atoms): 2,359 to 2,968 s each on 4 vCPUs (AMD EPYC).", "relaxation of the sheet on the film with PET-MAD and D3, 16 runs (183 atoms): 228 to 1,044 s each on 4 vCPUs (AMD EPYC, Intel Xeon).", "r²SCAN+rVV10 relaxation of the stack in our DFT code, 16 runs (183 atoms): 60 to 140 s each on 16 vCPUs (AMD EPYC, Intel Xeon).", "melt, quench and vibrations of the glass with PET-MAD, on its energy's gradient, 6 runs (122 atoms): 3,114 to 6,176 s each on 4 vCPUs (AMD EPYC, Intel Xeon).", "r²SCAN relaxation of the glass in our DFT code, 6 runs (122 atoms): 150 to 490 s each on 16 vCPUs (AMD EPYC, Intel Xeon).", "levels of the glass in our DFT code, once with HSE06 and twice with dielectric-dependent PBE0, 6 runs (122 atoms): 171 to 415 s each on 16 vCPUs (AMD EPYC, Intel Xeon)."]}